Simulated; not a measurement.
{"formula": "LiIrGe", "space_group": "P4/nmm", "property": "plasma frequency and Fermi velocity", "method": {"name": "r²SCAN", "program": "The DFT code and BoltzTraP2 26.3.1", "known_error": "In our tests on 28 metals, its plasma frequencies missed the measured ones by 13% in the median and were mostly too high, most of all in the magnets Fe and FeSn, at 1.7 and 2.6 times the measured."}, "notes": ["BoltzTraP2 interpolated the bands from 196 irreducible k-points. The sums over the Fermi surface are at 300 K, without spin–orbit coupling. The plasma frequency is Drude's, unscreened. All electrons are taken to have one mean free path λ, which isn't calculated. Correlations that make electrons heavier are left out."], "structure": {"origin_choice": 2, "cell": {"a": 4.045, "c": 6.145}, "sites": [["Li", "2c", 0.25, 0.25, 0.3234], ["Ir", "2a", 0.75, 0.25, 0], ["Ge", "2c", 0.25, 0.25, 0.7704]], "relaxed_in": "r²SCAN", "starting_structure": "a calculated one from the Alexandria database"}, "values": {"plasma_frequency_eV": 3.24, "rms_fermi_velocity_1e5_m_per_s": 5.76, "resistivity_times_mean_free_path_1e-16_ohm_m2": 28.9, "lowest_plasma_frequency_eV": 1.76, "highest_plasma_frequency_eV": 3.77, "resistivity_times_mean_free_path_along_best_axis_1e-16_ohm_m2": 22.0, "resistivity_times_mean_free_path_along_worst_axis_1e-16_ohm_m2": 77.9}, "ground_state": {"method": "r²SCAN", "program": "dft", "energy_above_hull_meV_per_atom": 0, "magnetic_order": "none"}, "notes_on_the_results": {"notes": ["The plasma frequency is 3.77 eV in the ab plane and 1.76 along c, with a root mean square of 3.24. On their own k-mesh, these sums have 0.20 states per eV and atom at the Fermi level.", "The resistivity times λ is 22.0 × 10⁻¹⁶ Ω m² in the ab plane and 77.9 along c, with a harmonic mean of 28.9."]}, "run_times": {"this_property": ["r²SCAN single point with band energies, 3 runs (6 atoms, 490 k-points): from 8 s (bands at 84 k-points) to 18 s (bands at 320 k-points) on 4 vCPUs (Intel Xeon), summing to 38 s.", "BoltzTraP2, band interpolation and Boltzmann transport, 2 runs (6 atoms, 6 bands): 6 s (84 irreducible k-points) and 7 s (196 irreducible k-points) on 4 vCPUs (AMD EPYC).", "Together these used 3.4 vCPU-minutes."]}}